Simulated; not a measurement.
{"formula": "NaGd2CuS4", "space_group": "Cmcm", "property": "a calculation that gave no result", "of": {"calculation": "magnetocrystalline anisotropy", "settings": {"functional": "r2SCAN", "self-consistent": true}}, "method": {"name": "magnetocrystalline anisotropy, for the crystal as relaxed in r²SCAN", "program": "dft"}, "notes": ["The remaining notes are on the crystal's structure and ground state.", "The gap in r²SCAN is typically 20 to 30% too narrow, by our tests.", "r²SCAN can choose the wrong magnetic order, or give one to a crystal that really has none."], "structure": {"cell": {"a": 3.936, "b": 13.148, "c": 13.721}, "sites": [["Na", "4c", 0, 0.1105, 0.25], ["Gd", "8f", 0, 0.3653, 0.0649], ["Cu", "4c", 0, 0.8411, 0.25], ["S", "4a", 0, 0, 0], ["S", "4c", 0, 0.4412, 0.25], ["S", "8f", 0, 0.2686, 0.6171]], "relaxed_in": "r²SCAN", "starting_structure": "a calculated one, made by putting other elements into a structure from the Materials Project or the Crystallography Open Database and relaxing it with the learned potential PET-OMat"}, "ground_state": {"method": "r²SCAN", "program": "dft", "energy_above_hull_meV_per_atom": 9, "magnetic_order": "antiferromagnetic"}, "notes_on_the_results": {"notes": ["The anisotropy is not settled, since the spins' response to spin–orbit coupling comes out unstable. An unstable response may be the method's fault, or the calculated collinear order may be no minimum."]}, "run_times": {"this_calculation": ["r²SCAN single point with force-theorem magnetic anisotropy, stopped by an error, 3 runs (16 atoms, 24 k-points, spin-polarised): 66 to 90 s each on 16 vCPUs, summing to 3.9 min."]}}